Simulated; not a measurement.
{"formula": "Cs7NaSi8", "space_group": "Pa-3", "property": "refractive index and optical absorption", "method": {"name": "r²SCAN by independent particles, moved to HSE06's gap, without excitons, local fields, phonons or spin–orbit coupling", "program": "dft", "known_error": "In our tests on 54 crystals with direct gaps over 1.2 eV, it missed the refractive index measured below the gap by 3% on average, while Abbe numbers were about a quarter too high, and absorption near the edge was often only half the measured."}, "notes": ["The onsets share the error of HSE06's gap. In our tests on 150 semiconductors to which it gave 1 to 4 eV, HSE06 missed the measured gap by 0.3 eV on average, and was up to about 1 eV too narrow in ionic ones.", "The remaining notes are on the crystal's structure and ground state.", "The gap in r²SCAN is typically 20 to 30% too narrow, by our tests."], "caution": "Some of these results are doubtful; see the notes after them.", "values": {"refractive_index_at_long_wavelengths": 2.53, "electronic_permittivity": 6.39, "refractive_index_at_589_nm": 3.07, "abbe_number": null, "onset_of_direct_absorption_at_1_per_μm_eV": 2.24, "onset_above_band_gap_eV": 0.09, "onset_of_direct_absorption_at_10_per_μm_eV": 2.46, "direct_absorption_at_589_nm_per_μm": 0, "efficiency_of_an_ideal_solar_cell_0.5_μm_thick_by_direct_absorption_percent": 16.8}, "structure": {"cell": {"a": 13.559}, "sites": [["Cs", "4a", 0, 0, 0], ["Cs", "24d", 0.0435, 0.2262, 0.3119], ["Na", "4b", 0.5, 0.5, 0.5], ["Si", "8c", 0.3066, 0.3066, 0.3066], ["Si", "24d", 0.0619, 0.6962, 0.9238]], "relaxed_in": "r²SCAN", "starting_structure": "a calculated one from the Materials Project"}, "ground_state": {"method": "r²SCAN", "program": "dft", "energy_above_hull_meV_per_atom": 0, "magnetic_order": "none"}, "notes_on_the_results": {"notes": ["Every transition is moved up by 0.26 eV, which makes the least direct gap 2.24 eV, as in HSE06. The band gap in HSE06 is 2.15 eV, and without phonons nothing is absorbed between the two.", "The transition across r²SCAN's least direct gap, at R, is weak: its Kane energy 2|p|²/m is 0.53 eV, as a mean over polarisations. Several states lie at each end, and the Kane energy is summed over those at one end. The first transition at that point whose mean Kane energy is 1 eV or more lies 0.47 eV higher.", "Up to 9 eV, the mean ε₂, smoothed by 0.1 eV, has a peak of 12 at 3.5 eV.", "The index rises by 0.4714 from 656 to 486 nm, for an Abbe number of 4.4, which doesn't count, since the crystal absorbs at or near those wavelengths.", "Sunlight (AM1.5G) offers 11.5 mA/cm² above the band gap of 2.15 eV, of which a film 500 nm thick on a mirror, with no reflection at its front, absorbs 9.9 by direct transitions. With only the radiative loss of a perfect absorber with that gap, a film's efficiency would be 16.8%."]}, "run_times": {"this_property": ["HSE06 single point with band energies (64 atoms, 4 k-points, bands at 1 k-point): 35 s on 32 vCPUs (AMD EPYC).", "r²SCAN single point with independent-particle optics (64 atoms, 2×2×2 k-mesh, 622 bands, k·p interpolation between the k-points): 1.8 min on 16 vCPUs (AMD EPYC).", "r²SCAN single point with independent-particle optics (64 atoms, 2×2×2 k-mesh, 1 k-point for the optics, 134 empty bands): 51 s on 16 vCPUs (AMD EPYC).", "Together these used 61 vCPU-minutes."]}}